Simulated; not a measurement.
{"step": "SiH2I2* → SiH2I* + I*", "face": "Mo₃Si(110)", "about": "Part of a network of reactions for the thermal atomic layer deposition of Mo3Si on itself. The slab was cut from the crystal at rev-vdW-DF2's lattice (a = 4.891 Å), and is 6.7 Å thick, with its lowest 44% of atoms held and Si outermost. In rev-vdW-DF2 it had the lowest surface energy of 15 endings of 5 low-index faces that aren't polar, each in its smallest cell, at chemical potentials midway between those of the film's equilibria with its two neighbouring solids. In rev-vdW-DF2's tests of this slab with Cl, CO and an adatom, a finer k-mesh than the energies' moved an energy of adsorption by up to 0.008 eV (0.5%), a wider cell (where the site was the same) by 0.005 eV (0.3%), and more held layers by 0.05 eV (3.1%), where the percentages are of those energies' mean size.", "method": "Plane-wave PAW DFT in our DFT code. rev-vdW-DF2 made the structures and vibrations, from starts that learned potentials proposed, and r²SCAN+rVV10, optB88-vdW and RPBE are single points on those structures. optB88-vdW is close kin to rev-vdW-DF2, so their agreement shows little, and RPBE has no dispersion, so it binds large fragments too weakly. A star marks what is adsorbed. Each fragment is alone in its cell on a clean face, where a film that grows is crowded and rough. Energies are electronic, with no zero-point energy unless they say so. The slab is Mo48Si24, with its lowest 32 atoms held, in a cell of 1.35 nm² by 22.5 Å, with a dipole correction. Its k-mesh is 2×2 shifted for structures and 3×3 shifted for energies, which are extrapolated from a Gaussian smearing of 0.2 eV. Each energy had a search for lower electronic states. rev-vdW-DF2's also tested for a magnet, and the other methods have spin only where it found one. Wavenumbers are with the slab held still, so by the reduced mass the stretch of a bond to one of its atoms is too low, by up to about half where that atom is much the lighter. Reactants and products are each at their lowest found, and apart, from runs that aren't among those timed here. For a metal complex that any cycle doses, a whole silane, H2, O2, O3 and N2O, that is only among the forms in which it lands from the gas. Free molecules and solids were relaxed in rev-vdW-DF2 too, in cells and meshes of their own, and each method has one cutoff for them and the slab. Atoms count as bonded within 1.22 times the sum of their covalent radii plus 0.1 Å, and hollows of different stacking aren't told apart.", "search": "The learned potential PET-MAD began 18 scans and 40 guesses with the bonds half made, and refined the lowest, which it also tried at 24 other places. Another learned potential climbed from 32 copies of the lowest tops. DFT tried 2 of the lowest paths, and a lower one may exist. Moves between sites and conformers are taken to be faster than the step. One calculator jumped between all these structures, which is the likely cause of any warning on its trajectory's energy.", "known_errors": ["Against 15 barriers of small molecules on Ru, Rh, Ir and NiAl, derived from measurements (three are those of functionals that match molecular beams, one of them RPBE), the mean absolute error was 0.41 eV (46% of the mean size) in rev-vdW-DF2, 0.50 (55%) in r²SCAN+rVV10, 0.35 (39%) in optB88-vdW and 0.16 (18%) in RPBE. On average rev-vdW-DF2 put the 7 from the gas 0.56 eV (77%) too low, the 5 splittings on the surface 0.29 eV (31%) too low and the 3 recombinations 0.28 eV (22%) too high. In rev-vdW-DF2, 29 differences between them of over 0.2 eV (0.87 on average) were 58% off, and 86% had the right sign. So rev-vdW-DF2 missed our pass mark (0.2 eV and 25%, with differences under 50% off and 85% right in sign). RPBE met it. Trends between faces are barely tested. No measured case had a halogen, a precursor or a large ligand, or was on Mo or a silicide.", "A random 162 steps were searched again on PET-MAD alone, about three times as hard and from another seed. In rev-vdW-DF2 its top was over 0.1 eV lower (about 14% of a typical barrier) in 24, and that much higher in 11. Only 10 of the lower ones were converged saddles that lead to the products, and those were at most 0.5 eV lower.", "As a test of the program alone, VASP made r²SCAN+rVV10 single points on the same structures for 1099 steps of smaller fragments without spin. Its barriers differed from our DFT code's by a mean 0.004 eV (0.6% of their mean size), and by at most 0.03."], "outcome": "The top is a saddle that was converged on DFT's forces, with a negative curvature along its mode. DFT relaxations from its two sides gave the structures before and after it. Those could stop at 0.05 eV/Å, so either may be a shelf and no true minimum.", "top_above_the_reactants_eV": {"rev-vdW-DF2": 0.15, "r²SCAN+rVV10": 0.14, "optB88-vdW": 0.16, "RPBE": 0.19, "range": "0.05 eV, 31% of their mean size (0.02 eV without RPBE)"}, "top_above_the_free_molecule_eV": {"rev-vdW-DF2": -1.72, "r²SCAN+rVV10": -1.83, "optB88-vdW": -1.58, "RPBE": -0.72, "range": "1.11 eV, 76% of their mean size (0.25 eV without RPBE)", "signs": "agree"}, "reaction_energy_eV": {"rev-vdW-DF2": -0.24, "r²SCAN+rVV10": -0.08, "optB88-vdW": -0.37, "RPBE": -0.06, "range": "0.31 eV, 165% of their mean size (0.29 eV without RPBE)", "signs": "agree"}, "rates": {"about": "By transition-state theory, at kT/h over the highest in free energy of the top and the two sides, with no tunnelling, diffusion or count of equivalent paths. Where two fragments meet, a constant is per site, and is to be multiplied by both coverages. The adsorbate's atoms vibrate harmonically on a rigid slab, with imaginary modes and those under 50 cm⁻¹ raised to that, which understates the entropy of what is loosely bound.", "°C": [200, 300, 400], "forward": {"rev-vdW-DF2_zero_point_change_to_the_top_eV": -0.02, "rev-vdW-DF2_prefactor_over_the_top_at_300_°C_per_s": "3.0e+12", "log10_rate_constant_per_s": {"rev-vdW-DF2": [11.1, 11.3, 11.5], "r²SCAN+rVV10": [11.2, 11.4, 11.6], "optB88-vdW": [10.9, 11.2, 11.4], "RPBE": [10.6, 11.0, 11.2], "range": [0.6, 0.4, 0.4], "range_without_RPBE": [0.3, 0.2, 0.2]}}, "backward": {"rev-vdW-DF2_zero_point_change_to_the_top_eV": -0.03, "rev-vdW-DF2_prefactor_over_the_top_at_300_°C_per_s": "7.6e+11", "log10_rate_constant_per_s": {"rev-vdW-DF2": [8.1, 8.7, 9.2], "r²SCAN+rVV10": [9.9, 10.2, 10.5], "optB88-vdW": [6.6, 7.5, 8.1], "RPBE": [9.6, 10.0, 10.2], "range": [3.3, 2.7, 2.4], "range_without_RPBE": [3.3, 2.7, 2.4]}}, "from_the_gas": {"about": "Of an ideal gas that is trapped at every collision, and then either leaves or takes this step, on 15 sites a nm².", "collisions_per_site_and_s_at_10_Pa": [4800.0, 4400.0, 4000.0], "log10_chance_per_collision": {"rev-vdW-DF2": [0.0, 0.0, 0.0], "r²SCAN+rVV10": [0.0, 0.0, 0.0], "optB88-vdW": [0.0, 0.0, 0.0], "RPBE": [0.0, 0.0, -0.2], "range": [0.0, 0.0, 0.2], "range_without_RPBE": [0.0, 0.0, 0.0]}}}, "in_rev-vdW-DF2": {"apart": {"SiH2I2*": "Si to 2 Mo and 2 Si; H to 1 Mo (×2)", "I*": "I to 1 Mo and 1 Si", "SiH2I*": "Si to 1 Mo; I to 1 Mo"}, "along_the_path": {"before": {"eV_against_the_top_on_the_structures_mesh": -0.14, "parting_Si2–I5_Å": 2.54, "bonded": "Si to 2 Mo and 2 Si; H to 1 Mo (×2)"}, "top": {"eV_against_the_top_on_the_structures_mesh": 0.0, "parting_Si2–I5_Å": 2.93, "bonded": "Si to 2 Mo and 2 Si; H to 1 Mo (×2); I to 1 Si"}, "after": {"eV_against_the_top_on_the_structures_mesh": -0.35, "parting_Si2–I5_Å": 3.88, "bonded": "Si to 2 Mo and 1 Si; H to 1 Mo (×2); I to 1 Mo and 1 Si"}}, "at_the_top": {"bonds_to_the_slab_Å": {"Si2–Mo(s)": [2.51, 2.53], "Si2–Si(s)": [2.57, 2.71], "H3–Mo(s)": [1.83], "H4–Mo(s)": [1.83], "I5–Si(s)": [2.78]}, "own_bonds_Å": {"I1–Si2": 2.47, "Si2–H3": 1.72, "Si2–H4": 1.7, "Si2–I5": 2.93}, "bader_charge_e": -0.55, "bader_charges_e": {"I1": -0.43, "Si2": 1.19, "H3": -0.47, "H4": -0.48, "I5": -0.36}, "work_function_eV": {"clean": 4.7, "with_it": 4.75}, "d_band_centre_of_the_bonded_atoms_when_clean_eV": -0.28, "largest_move_of_a_slab_atom_Å": 0.18, "wavenumbers_cm-1": "44i 30 34 49 72 102 159 218 417 515 558 988 1044 1493 1509", "structure_Å": "I1 0.00 0.00 3.66; Si2 1.16 0.32 1.50; H3 0.77 1.99 1.40; H4 1.75 -1.27 1.32; I5 3.86 0.60 2.61; Mo(s) 1.60 -1.12 -0.50; Mo(s) 0.82 1.91 -0.43; Si(s) -0.83 -0.25 -0.03; Si(s) 3.24 1.11 -0.05"}}, "doubts": ["Some of these results are doubtful; see the notes after them."], "notes_on_the_results": {"doubts": ["On PET-MAD the molecule broke as it landed in 36 of 112 tries, so it probably also has a faster way to split than this one."]}, "run_times": ["a search for a fragment's poses with the learned potential PET-MAD (77 atoms): 943 s on 16 vCPUs (AMD EPYC).", "a search for a step's saddles with the learned potential PET-MAD (77 atoms): 883 s on 16 vCPUs (AMD EPYC).", "rev-vdW-DF2 search for a saddle and its ends in our DFT code, with the learned potential PET-MAD choosing the steps, 3 runs (77 atoms): 255 to 644 s each on 16 vCPUs (AMD EPYC).", "rev-vdW-DF2 relaxation of a slab in our DFT code (72 atoms): 31 s on 16 vCPUs (AMD EPYC).", "rev-vdW-DF2 single point on a slab in our DFT code, with a search for lower electronic states, 3 runs (72 to 77 atoms): 19 to 465 s each on 16 vCPUs (AMD EPYC).", "r²SCAN+rVV10 single point on a slab in our DFT code, with a search for lower electronic states, 2 runs (72 to 77 atoms): 95 to 227 s each on 16 vCPUs (AMD EPYC).", "optB88-vdW single point on a slab in our DFT code, with a search for lower electronic states, 2 runs (72 to 77 atoms): 30 to 73 s each on 16 vCPUs (AMD EPYC).", "RPBE single point on a slab in our DFT code, with a search for lower electronic states, 2 runs (72 to 77 atoms): 39 to 53 s each on 16 vCPUs (AMD EPYC).", "searches for saddles and their ends with a learned potential, and not DFT (77 atoms): 17 s on one shared H100.", "rev-vdW-DF2 force constants of an adsorbate by finite differences in our DFT code (77 atoms): 519 s on 16 vCPUs (AMD EPYC)."]}